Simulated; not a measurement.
{"formula": "CaCoO3", "space_group": "Pnma", "property": "Bader charges", "method": {"name": "r²SCAN+U (U = 2.3 eV on Co), with Bader's analysis of the density", "program": "our DFT code", "known_error": "In our tests on over 100 crystals, our DFT code's and VASP's mean charges of an element differed by 0.01 e in the median, and by about 0.3 e at most, in perchlorates, where our DFT code's match a calculation with all the electrons."}, "notes": ["A Bader charge is not an oxidation state: in a salt it's usually smaller, and in an alloy it also counts how the atoms share the space.", "Our own script averages the atoms' charges, and gives any maximum of the density on a bond between two like atoms of a non-metal or metalloid to those atoms.", "Electrons between the atoms, as in an electride, count as an atom's unless the density has a maximum there.", "The remaining notes are on the crystal's structure and ground state.", "r²SCAN+U can choose the wrong magnetic order, or give one to a crystal that really has none."], "caution": "The crystal's structure or ground state is in some doubt; see the notes after the results.", "values": {"mean_charges_e": {"Ca": 1.61, "Co": 1.73, "O": -1.11}, "mean_basin_volumes_Å3": {"Ca": 11.0, "Co": 7.1, "O": 11.9}}, "structure": {"cell": {"a": 5.526, "b": 7.441, "c": 5.243}, "sites": [["Ca", "4c", 0.0604, 0.25, 0.4905], ["Co", "4a", 0, 0, 0], ["O", "4c", 0.4767, 0.25, 0.5841], ["O", "8d", 0.1851, 0.5383, 0.727]], "relaxed_in": "r²SCAN+U (U = 2.3 eV on Co)", "starting_structure": "a calculated one from the Open Quantum Materials Database"}, "ground_state": {"method": "r²SCAN+U", "program": "our DFT code", "energy_above_hull_meV_per_atom": 102, "magnetic_order": "antiferromagnetic"}, "notes_on_the_results": {"notes": ["The remaining notes are on the crystal's structure and ground state.", "In its magnetic order, a distortion shifts atoms by up to 0.04 Å, which is averaged out in the structure that is given.", "The crystal comes out as a metal with its U, which suits insulators: a U favours moments, and an order of charges or orbitals that would open a gap can be missed."]}, "run_times": {"this_property": ["Our DFT code, r²SCAN+U single point with Bader charges (40 atoms, 256 k-points, spin-polarised): 4.1 min on 16 vCPUs (AMD EPYC)."]}}